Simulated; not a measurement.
{"formula": "Sr2Co(SeO3)3", "space_group": "P-1", "property": "electronic permittivity and Born charges", "method": {"name": "HSE06 perturbation theory, with the ions held, on the structure from r²SCAN+U (U = 2.3 eV on Co), in its magnetic order", "program": "dft", "known_error": "In our tests of HSE06 on 15 magnetic insulators, beside four in which it gave no value or didn't finish, the electronic permittivity was typically 6% from the measured one, and no crystal's mean error was much over 10%, except in two compounds of Eu, whose values were 20 and 51% too high."}, "notes": ["The indices and the reflectance, at normal incidence, hold well below the gap and above the vibrations, and the polarisability is by Clausius and Mossotti's relation. A single permittivity is a mean over directions, and the single index and the reflectance follow from the mean electronic permittivity. The principal indices are listed lowest first, and the birefringence is their spread.", "Tensors have x along a and y in the plane of a and b, and a Born tensor is that of the atom at its site's listed position, with a row for each direction of the field. An element's sites are numbered in the structure's order.", "The structure's stability wasn't tested in HSE06.", "The remaining notes are on the crystal's structure and ground state.", "In our tests on oxides, the gap in r²SCAN with a U missed measured ones by 0.5 eV on average, and was about as often too wide as too narrow.", "r²SCAN+U can choose the wrong magnetic order, or give one to a crystal that really has none."], "values": {"electronic_permittivity": 3.13, "refractive_index": 1.77, "principal_refractive_indices": [1.75, 1.772, 1.782], "birefringence": 0.032, "reflectance_below_the_gap": 0.077, "electronic_polarisability_Å3_per_formula_unit": 22.5, "electronic_permittivity_tensor": [[3.09, -0.04, 0.01], [-0.04, 3.13, -0.01], [0.01, -0.01, 3.16]], "born_charges_e": [{"site": "Sr1", "mean": 2.54, "tensor": [[2.64, 0.18, 0.23], [0.03, 2.4, -0.16], [0.11, 0.04, 2.58]]}, {"site": "Sr2", "mean": 2.72, "tensor": [[2.6, -0.07, -0.07], [0.01, 2.67, 0.2], [0.13, 0.07, 2.91]]}, {"site": "Co", "mean": 2.32, "tensor": [[2.41, -0.2, -0.14], [-0.02, 2.38, -0.24], [-0.06, -0.44, 2.17]]}, {"site": "Se1", "mean": 2.36, "tensor": [[2.67, 0.04, -0.23], [-0.08, 2.28, 0.46], [-0.23, 0.46, 2.12]]}, {"site": "Se2", "mean": 2.51, "tensor": [[2.15, 0.43, 0.56], [0.34, 2.67, -0.27], [0.46, -0.45, 2.71]]}, {"site": "Se3", "mean": 2.45, "tensor": [[2.27, -0.73, 0], [-0.79, 2.17, -0.07], [-0.15, 0.24, 2.92]]}, {"site": "O1", "mean": -1.61, "tensor": [[-2.04, -0.46, 0.72], [0.1, -1.34, -0.02], [0.3, 0.14, -1.45]]}, {"site": "O2", "mean": -1.65, "tensor": [[-2.35, -0.15, -0.23], [-0.48, -1.4, -0.08], [-0.74, -0.02, -1.18]]}, {"site": "O3", "mean": -1.63, "tensor": [[-1.42, 0.36, 0.01], [0.37, -1.95, -0.28], [0.23, -0.87, -1.5]]}, {"site": "O4", "mean": -1.68, "tensor": [[-1.24, -0.37, 0.13], [0.14, -2.54, 0.07], [0.07, 0.37, -1.25]]}, {"site": "O5", "mean": -1.7, "tensor": [[-1.36, 0.14, -0.38], [-0.01, -1.01, 0.56], [0, 0.43, -2.71]]}, {"site": "O6", "mean": -1.68, "tensor": [[-1.26, 0.98, 0.07], [0.39, -2.27, -0.21], [0.11, -0.51, -1.51]]}, {"site": "O7", "mean": -1.61, "tensor": [[-1.81, 0.32, -0.5], [-0.08, -1.44, -0.25], [-0.26, 0.13, -1.59]]}, {"site": "O8", "mean": -1.6, "tensor": [[-1.84, -0.18, -0.64], [0.27, -1.26, 0.36], [-0.85, -0.04, -1.7]]}, {"site": "O9", "mean": -1.76, "tensor": [[-1.4, -0.28, 0.47], [-0.17, -1.34, -0.07], [0.87, 0.42, -2.52]]}]}, "structure": {"cell": {"a": 7.343, "b": 7.659, "c": 8.749, "alpha": 103.37, "beta": 105.59, "gamma": 95.42}, "sites": [["Sr", "2i", 0.1262, 0.4845, 0.3053], ["Sr", "2i", 0.2539, 0.9106, 0.1102], ["Co", "2i", 0.4037, 0.6637, 0.745], ["Se", "2i", 0.134, 0.9162, 0.7048], ["Se", "2i", 0.2652, 0.3642, 0.9135], ["Se", "2i", 0.4027, 0.2102, 0.5427], ["O", "2i", 0.013, 0.1258, 0.1825], ["O", "2i", 0.0254, 0.2965, 0.8551], ["O", "2i", 0.1318, 0.6989, 0.5954], ["O", "2i", 0.2693, 0.5896, 0.9106], ["O", "2i", 0.3272, 0.3676, 0.116], ["O", "2i", 0.3356, 0.4204, 0.568], ["O", "2i", 0.3517, 0.9456, 0.8504], ["O", "2i", 0.3736, 0.7506, 0.3279], ["O", "2i", 0.4393, 0.1799, 0.3556]], "relaxed_in": "r²SCAN+U (U = 2.3 eV on Co)", "starting_structure": "a calculated one from the Materials Project"}, "ground_state": {"method": "r²SCAN+U", "program": "dft", "energy_above_hull_meV_per_atom": 0, "magnetic_order": "antiferromagnetic"}, "run_times": {"this_property": ["HSE06 single point (60 atoms, 4 k-points, spin-polarised): 46 min on 16 vCPUs (AMD EPYC).", "HSE06 DFPT permittivity and Born charges with their ground state (60 atoms, 4 k-points, further k-points of its own for the field's response, spin-polarised): 18 min on 32 vCPUs (AMD EPYC).", "Together these used 22 vCPU-hours."]}}